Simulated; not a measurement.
{"formula": "KNa2PO3S", "space_group": "Cm", "property": "refractive index and optical absorption", "method": {"name": "r²SCAN by independent particles, moved to HSE06's gap, without excitons, local fields, phonons or spin–orbit coupling", "program": "dft", "known_error": "In our tests on 54 crystals with direct gaps over 1.2 eV, it missed the refractive index measured below the gap by 3% on average, while Abbe numbers were about a quarter too high, and absorption near the edge was often only half the measured."}, "notes": ["Local fields, which are strong in a molecule or a molecular ion, would lower the index most along its bonds, and can halve the birefringence.", "The remaining notes are on the crystal's structure and ground state.", "The gap in r²SCAN is typically 20 to 30% too narrow, by our tests."], "structure": {"cell": {"a": 7.671, "b": 7.9, "c": 5.483, "beta": 127.86}, "sites": [["K", "2a", 0, 0, 0], ["Na", "4b", -0.0012, 0.2845, 0.4565], ["P", "2a", 0.3932, 0, 0.8911], ["O", "2a", 0.3785, 0, 0.5991], ["O", "4b", 0.2905, 0.1608, 0.9123], ["S", "2a", 0.724, 0, 0.29]], "relaxed_in": "r²SCAN", "starting_structure": "a calculated one from the Open Quantum Materials Database"}, "values": {"refractive_index_at_long_wavelengths": 1.66, "electronic_permittivity": 2.77, "refractive_index_at_589_nm": 1.69, "refractive_index_at_589_nm_by_polarisation": {"along b": 1.65, "at 17° from c": 1.65, "at 55° from a": 1.76}, "birefringence_at_long_wavelengths": 0.098, "birefringence_at_589_nm": 0.107, "abbe_number": 42, "onset_of_direct_absorption_at_1_per_μm_eV": 5.76, "onset_above_band_gap_eV": 0.35, "onset_of_direct_absorption_at_10_per_μm_eV": 6.62, "direct_absorption_at_589_nm_per_μm": 0, "efficiency_of_an_ideal_solar_cell_0.5_μm_thick_by_direct_absorption_percent": 0.0}, "ground_state": {"method": "r²SCAN", "program": "dft", "energy_above_hull_meV_per_atom": 14, "magnetic_order": "none"}, "notes_on_the_results": {"notes": ["Every transition is moved up by 0.72 eV, which makes the least direct gap 5.68 eV, as in HSE06. The band gap in HSE06 is 5.41 eV, and without phonons nothing is absorbed between the two.", "The transition across r²SCAN's least direct gap, at Γ, is weak: its Kane energy 2|p|²/m is 0.95 eV, as a mean over polarisations. The first transition at that point whose mean Kane energy is 1 eV or more lies 0.74 eV higher.", "Some polarisation reaches 1 per μm at 5.70 eV, and at 6.41 eV all of them do, a spread of 0.71 eV. The first polarisation lies along b and the last at 56° from c, 90° apart.", "Up to 13 eV, the mean ε₂, smoothed by 0.1 eV, has peaks of 5.2 at 8.5 eV, 4.2 at 9.1 eV and 3.0 at 10.1 eV.", "The onsets share the error of HSE06's gap. In our tests on crystals other than halides to which it gave 4 to 6 eV, HSE06 missed 14 measured band gaps by 0.4 eV on average, nearly always too narrow, and 28 edges of absorption by as much, either way."]}, "run_times": {"this_property": ["HSE06 single point with band energies (8 atoms, 45 k-points, bands at 7 k-points): 11 s on 16 vCPUs (Intel Xeon).", "r²SCAN single point with independent-particle optics (8 atoms, 5×5×5 k-mesh, 56 bands, k·p interpolation between the k-points): 36 s on 4 vCPUs (Intel Xeon).", "r²SCAN single point with independent-particle optics (8 atoms, 5×5×5 k-mesh, 1 k-point for the optics, 17 empty bands): 17 s on 4 vCPUs (Intel Xeon).", "Together these used 6.5 vCPU-minutes."]}}